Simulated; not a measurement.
{"formula": "PaTl2Po3", "space_group": "C2/m", "property": "electric field gradients and quadrupole couplings", "method": {"name": "r²SCAN+rVV10", "program": "dft", "known_error": "In our tests on 74 crystals, none a known magnet or with a U, 83 quadrupole couplings lay typically 10% from the measured ones, but small ones can be far off, and in four salts with nearly degenerate d orbitals Fe's Mössbauer splittings were mostly 1.6 to 3 times too large."}, "notes": ["The gradients are for atoms at rest. Vzz is the tensor's principal value of largest size. A site's number counts its element's sites in the structure's order.", "Spin–orbit coupling is left out, which can move the gradients at and beside Pa, Tl and Po. In our tests it moved some heavy elements' by next to nothing, and Bi's in Bi₂Se₃ by over half.", "The gradients are those of the magnetic state, whose order, uneven filling of the orbitals or slight distortion can give a site a gradient or an asymmetry that the structure's symmetry forbids. Where it makes a site's atoms differ, the largest is given.", "The remaining notes are on the crystal's structure and ground state.", "Nearly all the compounds of Po from which the hull is built are copies of like elements' compounds, so a missing competing phase is likelier than usual.", "Few compounds of Pa have been made, so a missing competing phase is likelier than usual.", "A partly filled 5f shell has several states in r²SCAN, and a calculation can end in one that is up to 0.1 eV per atom above the lowest, with another gap and another ranking of the magnetic orders.", "Without spin–orbit coupling, the gap in r²SCAN+rVV10 of a compound of Pb, Bi or Po can be far wider than the real one, as it is in PbTe and Bi₂Te₃.", "r²SCAN+rVV10 can choose the wrong magnetic order, or give one to a crystal that really has none."], "caution": "Some of these results are doubtful; see the notes after them.", "values": {"sites": {"Pa": {"Vzz_1e21_V_per_m2": null}, "Tl1": {"Vzz_1e21_V_per_m2": -4.05, "asymmetry": 0.12}, "Tl2": {"Vzz_1e21_V_per_m2": -13.7, "asymmetry": 0.02}, "Tl3": {"Vzz_1e21_V_per_m2": 7.02, "asymmetry": 0.2}, "Po1": {"Vzz_1e21_V_per_m2": 16.1, "asymmetry": 0.82, "Vzz_axis": "towards a neighbouring Tl"}, "Po2": {"Vzz_1e21_V_per_m2": 18.6, "asymmetry": 0.44, "Vzz_axis": "towards a neighbouring Tl"}}}, "structure": {"cell": {"a": 8.022, "b": 13.842, "c": 8.565, "beta": 107.88}, "sites": [["Pa", "4g", 0, 0.3285, 0], ["Tl", "2a", 0, 0, 0], ["Tl", "2d", 0, 0.5, 0.5], ["Tl", "4h", 0, 0.155, 0.5], ["Po", "4i", 0.2878, 0, 0.7843], ["Po", "8j", 0.2414, 0.3213, 0.767]], "relaxed_in": "r²SCAN+rVV10", "starting_structure": "a guess, made by putting other elements into another crystal's structure, with its cell estimated from like compounds, by learned potentials and a fit to DFT's volumes"}, "ground_state": {"method": "r²SCAN+rVV10", "program": "dft", "energy_above_hull_meV_per_atom": 0, "magnetic_order": "ferromagnetic", "kind_of_order_is_decided_in_this_method": false}, "notes_on_the_results": {"notes": ["In 10²¹ V/m², Vzz comes out as −11.1 (asymmetry 0.66) at Pa. That isn't given as a value, since the f shell may be partly filled, and this calculation can't be relied on for which of its orbitals are filled.", "By Löwdin's projections, Po1's p orbital along the axis of Vzz holds 1.39 electrons, and the two across it 1.42 each on average; Po2's p orbital along the axis of Vzz holds 1.39 electrons, and the two across it 1.43 each on average. These counts move charge from anions to cations, so they compare only between sites with like neighbours, and to about 0.03 electron. In our tests an imbalance of under 0.2 electron followed the gradient poorly.", "We haven't compared a gradient at Tl1, Tl2, Tl3, Po1 and Po2 with measurement, so the known error doesn't cover it.", "Where the asymmetry is near 1, Vzz's sign and axis say little.", "The remaining notes are on the crystal's structure and ground state.", "The ground state's moments on protactinium are the spins alone, without the orbital moments that spin–orbit coupling brings. The real moments on protactinium, and their order, may be quite different, or they may vanish.", "The magnetic order is undecided, since the runs disagree on how the lowest states rank.", "The magnetic order is in doubt, since the runs that ranked the orders may have filled the orbitals differently.", "An earlier run with moments ended about 25 meV per atom below the ground state that is given, in a state of the electrons that the final runs didn't find again. So the crystal's energy is probably too high by about that, and the differences between its magnetic orders are in doubt."]}, "run_times": {"this_property": ["r²SCAN+rVV10 single point with electric field gradients (12 atoms, 100 k-points, spin-polarised): 70 s on 16 vCPUs (Intel Xeon).", "r²SCAN+rVV10 single point (12 atoms, 100 k-points, spin-polarised): 92 s on 16 vCPUs (Intel Xeon).", "Together these used 43 vCPU-minutes."]}}